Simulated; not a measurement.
{"formula": "CuAsBr", "space_group": "R-3m", "property": "electric field gradients and quadrupole couplings", "method": {"name": "r²SCAN+rVV10", "program": "dft", "known_error": "In our tests on 74 crystals, 83 quadrupole couplings of various elements lay typically 10% from the measured ones, and within 25% four times in five, though small ones can be far off."}, "notes": ["The gradients are for atoms at rest. Vzz is the tensor's principal value of largest size. A coupling is the size of eQVzz/h, for the isotope's tabulated quadrupole moment Q (Stone, IAEA, INDC(NDS)-0833, 2021).", "The remaining notes are on the crystal's structure and ground state.", "r²SCAN+rVV10 puts Cu's and Ag's filled d levels too high, so such a compound's gap is typically 1 to 2 eV too narrow, and can close."], "caution": "Some of these results are doubtful; see the notes after them.", "structure": {"cell": {"a": 3.783, "c": 33.184}, "sites": [["Cu", "6c", 0, 0, 0.0786], ["As", "6c", 0, 0, 0.1471], ["Br", "6c", 0, 0, 0.3806]], "relaxed_in": "r²SCAN+rVV10", "starting_structure": "a guess, made by putting other elements into another crystal's structure, and relaxing or resizing it with learned potentials"}, "values": {"sites": {"Cu": {"Vzz_1e21_V_per_m2": 2.83, "asymmetry": 0.0, "Vzz_axis": "along c (towards a neighbouring As)", "isotope": "63Cu", "quadrupole_coupling_size_MHz": 15.1, "highest_NQR_line_MHz": 7.53}, "As": {"Vzz_1e21_V_per_m2": -16.2, "asymmetry": 0.0, "isotope": "75As", "quadrupole_coupling_size_MHz": 122, "highest_NQR_line_MHz": 60.9}, "Br": {"Vzz_1e21_V_per_m2": -5.34, "asymmetry": 0.0, "isotope": "79Br", "quadrupole_coupling_size_MHz": 39.8, "highest_NQR_line_MHz": 19.9}}}, "ground_state": {"method": "r²SCAN+rVV10", "program": "dft", "energy_above_hull_meV_per_atom": 0, "magnetic_order": "none"}, "notes_on_the_results": {"notes": ["By Löwdin's projections, Cu's d orbitals hold 9.79 electrons, and dxy + dx²−y² − (dxz + dyz)/2 − dz² is +0.08, with z along the axis of Vzz. These counts move charge from anions to cations, so they compare only between sites with like neighbours, and to about 0.03 electron. A positive imbalance makes Vzz more positive, but uneven p orbitals, which aren't counted, often outweigh it.", "At As and Br, a coarser mesh of k-points may change the gradient by up to a quarter, or by 0.04 × 10²¹ V/m² where it is small.", "The remaining notes are on the crystal's structure and ground state.", "The crystal's relaxation began in space group C2/m with 6 atoms in the primitive cell, and ended within 0.03 Å of the higher symmetry of space group R-3m."]}, "run_times": {"this_property": ["r²SCAN+rVV10 single point with electric field gradients, 2 runs (6 atoms): 14 s (2,904 k-points) and 17 s (1,445 k-points) on 16 vCPUs.", "r²SCAN+rVV10 single point (6 atoms, 676 k-points): 6 s on 16 vCPUs (AMD EPYC).", "Together these used 9.9 vCPU-minutes."]}}